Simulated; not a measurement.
{"formula": "CaLa2RuO6", "space_group": "P2_1/c", "property": "band gap", "method": {"name": "HSE06, without phonons or spin–orbit coupling", "program": "dft", "known_error": "In our one test on a magnet of a 4d or 5d metal HSE06's gap was about 2 eV wider than the measured one, and in 44 magnetic insulators of 3d metals it missed by 0.7 eV on average."}, "notes": ["The least direct gap is taken within one spin.", "HSE06's band edges were sought on its k-mesh, at points where the ground state's bands lie at or near their edges, and where its own levels pointed to a narrower gap. So a place that symmetry doesn't fix is usually taken from those bands, and is only rough.", "Coordinates of k are in the reciprocal axes of the conventional cell.", "The remaining notes are on the crystal's structure and ground state.", "r²SCAN can choose the wrong magnetic order, or give one to a crystal that really has none."], "caution": "Some of these results are doubtful; see the notes after them.", "values": {"band_gap_eV": 1.96, "gap_type": "indirect", "valence_top_at": "near k = (0, 0.31, 0)", "conduction_bottom_at": "Γ", "least_direct_gap_eV": 1.99, "least_direct_gap_at": "Γ"}, "structure": {"cell": {"a": 5.694, "b": 5.899, "c": 9.863, "beta": 124.31}, "sites": [["Ca", "2a", 0, 0, 0], ["La", "4e", 0.2669, 0.0605, 0.7516], ["Ru", "2d", 0.5, 0, 0.5], ["O", "4e", 0.1579, 0.0364, 0.2677], ["O", "4e", 0.2638, 0.6811, 0.0503], ["O", "4e", 0.3821, 0.2137, 0.0628]], "relaxed_in": "r²SCAN", "starting_structure": "a calculated one from the Alexandria database"}, "ground_state": {"method": "r²SCAN", "program": "dft", "energy_above_hull_meV_per_atom": 8, "band_gap_eV": 0.5, "magnetic_order": "ferromagnetic"}, "notes_on_the_results": {"notes": ["Both edges belong to the minority spin.", "HSE06 can hold up moments and open a false gap in a compound of a 4d or 5d metal that is really a metal, as many ruthenates and molybdates are.", "The remaining notes are on the crystal's structure and ground state.", "The ground state leaves out spin–orbit coupling, which is strong on Ru, and can change or remove the moments, and with them the order and any gap."]}, "run_times": {"this_property": ["HSE06 single point with band energies (20 atoms, 30 k-points, bands at 8 k-points, spin-polarised): 1.7 min on 16 vCPUs (AMD EPYC)."]}}